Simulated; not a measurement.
{"material": "amorphous SiZrO₄ on 4H-SiC", "family": "amorphous insulators on GaN and silicon carbide", "design": {"channel": "4H-SiC", "host": "Zr", "guest": "Si", "share": 0.5, "nitrogen": 0}, "what": "band alignment of amorphous SiZrO₄ on 4H-SiC(0001)", "method": "The line-up is the mean of 10 stacks in r²SCAN, and the insulator's edges are the median of 6 vibrating cells in dielectric-dependent PBE0. All were quenched with the learned potential PET-MAD. The channel's edges are HSE06's, with spin–orbit coupling. The code is our DFT code, but for the channel's lattice and spin–orbit shift and the permittivity, which are VASP's. The interfaces are abrupt, with no interlayer. A stack has a gap if r²SCAN gives it over 0.3 eV at its one k-point. The others are averaged in, and the barriers are unsound if they are the majority. The optical permittivity is from r²SCAN in VASP.", "check_against_measurements": {"summary": "Barriers for holes were compared with 18 photoemission values from three groups, mostly of simple oxides on GaN. A change of insulator within one group's values was 0.63 eV off, against 1.03 eV for predicting no change, but among the metal oxides alone it was hardly better than predicting no change. Barriers for electrons failed the same check (1.6 eV off, no better than no change), and oxynitrides, the interface's own dipole and the other properties are unchecked.", "properties": {"barrier for holes": {"bar": "missed, with an error in a change of 0.63 eV, where 0.5 was allowed and predicting no change gives 1.03", "least_change_taken_as_resolved": "0.65 eV"}}, "failed": {"barrier for electrons": "an error in a change of 1.63 eV, against a bar of 0.50 and 1.60 for predicting no change"}}, "known_limit": "Against 12 measured cases on GaN and SiC, ten of this method's conduction edges were within about 0.8 eV, as often high as low. MgO's was about 3 eV too low, and that of an oxide of Al and Ti 1.5 eV too high. So a change in the barrier for electrons between insulators was no better than predicting none.", "caveats": ["By our own rule, a cell is partly crystallised if its cations' strongest Bragg peak is over half a perfect crystal's. Glassy ones have 0.15 to 0.4 of it, and some lie between.", "The hybrid's gaps of these glasses can miss those of real films by about 2 eV either way. Silica's is 9.9 eV against a measured 8.9 (Afanas'ev and Stesmans, 2000), and MgO's barriers on GaN are 2.3 eV for holes and 0.1 for electrons, against a measured 1.2 and 2.8 (Supardan and colleagues, 2019)."], "against_photoemission": "This very pair wasn't compared. In the check's SiO₂ on 4H-SiC, the insulator's conduction edge over the channel's valence edge is 0.13 eV above one group's measured value, and the barrier for holes is 0.88 eV above one group's measured value. This design may miss by another amount.", "percent_of_stacks_with_a_gap": 100.0, "channel_gap_ev": 3.137, "values": {"electron_barrier_ev": 1.267, "hole_barrier_ev": 2.905, "insulator_gap_ev": 7.309, "density_g_cm3": 3.39, "optical_permittivity": 2.972}, "standard_errors_of_sampling": {"electron_barrier_ev": 0.151, "hole_barrier_ev": 0.151, "insulator_gap_ev": 0.069, "density_g_cm3": 0.049, "optical_permittivity": 0.041}, "partly_crystallised_but_counted_with_the_rest": {"stacks": "0 of 10", "cells_of_the_glass": "0 of 6"}, "definitions": "The barrier for holes is the channel's valence edge less the insulator's, and that for electrons is the insulator's conduction edge less the channel's. By our own rule, the glass's valence edge passes over one filled level for every 20 anions, which in oxides usually puts it 0.2 to 0.7 eV under the highest, and with nitrogen can put it further. Its conduction edge passes over up to as many empty levels that are spread over fewer than ten atoms.", "run_times": ["r²SCAN and HSE06 on the channel's crystal in our DFT code (8 atoms): 8 s on 16 vCPUs (Intel Xeon).", "melt, quench and vibrations of the glass with PET-MAD, 6 runs (108 atoms): 3,154 to 3,234 s each on 4 vCPUs (AMD EPYC).", "r²SCAN relaxation of the glass in our DFT code, 6 runs (108 atoms): 109 to 678 s each on 16 vCPUs (AMD EPYC, Intel Xeon).", "levels of the glass in our DFT code, once with HSE06 and twice with dielectric-dependent PBE0, 6 runs (108 atoms): 219 to 726 s each on 16 vCPUs (AMD EPYC, Intel Xeon).", "melt and quench of the insulator on the channel with PET-MAD, 10 runs (282 atoms): 818 to 1,541 s each on 16 vCPUs (AMD EPYC, Intel Xeon).", "r²SCAN relaxation of the stack in our DFT code, 10 runs (378 atoms): 175 to 393 s each on 16 vCPUs (AMD EPYC, Intel Xeon)."]}